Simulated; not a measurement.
{"formula": "SrAg2SiS4", "space_group": "I222", "property": "effective masses", "method": {"name": "r²SCAN without spin–orbit coupling or phonons, as the bare bands' conductivity masses, averaged over each edge's carriers at 300 K", "program": "The DFT code and BoltzTraP2 26.3.1", "known_error": "In our tests against HSE06 with spin–orbit coupling, r²SCAN's mean masses were 8% off for the electrons of 12 semiconductors and 13% off for the holes of nine, which were mostly too light."}, "notes": ["A carrier's mass is the harmonic mean over directions.", "The distance to the next band is the least at one k-point, among the states within 0.1 eV of the edge.", "Coordinates of k are in the reciprocal axes of the conventional cell.", "The remaining notes are on the crystal's structure and ground state.", "r²SCAN puts Cu's and Ag's filled d levels too high, so such a compound's gap is typically 0.6 to 1.1 eV too narrow, and can close."], "values": {"electron_mass_mₑ": 0.3, "electron_masses_by_direction_mₑ": {"along a": 0.22, "along b": 0.31, "along c": 0.48}, "electron_density_of_states_mass_mₑ": 0.31, "effective_density_of_conduction_states_at_300_K_per_cm3": 4.3e+18, "conduction_bottom_at": "Γ", "distance_to_the_next_conduction_band_eV": 1.33, "hole_mass_mₑ": 0.45, "hole_masses_by_direction_mₑ": {"along a": 0.33, "along b": 0.42, "along c": 0.75}, "hole_density_of_states_mass_mₑ": 0.46, "effective_density_of_valence_states_at_300_K_per_cm3": 7.8e+18, "valence_top_at": "zone-boundary point k = (0, 0, 1)", "distance_to_the_next_valence_band_eV": 1.66}, "structure": {"cell": {"a": 6.747, "b": 6.841, "c": 7.626}, "sites": [["Ag", "4i", 0, 0, 0.2966], ["Sr", "2b", 0.5, 0, 0], ["Si", "2d", 0, 0.5, 0], ["S", "8k", 0.1827, 0.3164, 0.8422]], "relaxed_in": "r²SCAN", "starting_structure": "a calculated one, made by putting other elements into a structure from the Materials Project or the Crystallography Open Database and relaxing it with the learned potential PET-OMat"}, "ground_state": {"method": "r²SCAN", "program": "dft", "energy_above_hull_meV_per_atom": 0, "magnetic_order": "none"}, "run_times": {"this_property": ["r²SCAN single point with band energies, 2 runs (8 atoms, 4×4×4 k-mesh): 15 s (bands at 58 k-points) and 23 s (bands at 109 k-points) on 4 vCPUs (AMD EPYC).", "r²SCAN single point with band energies, 4 runs (8 atoms, 4×4×4 k-mesh): from 9 s (bands at 320 k-points) to 12 s (bands at 166 k-points) on 16 vCPUs (AMD EPYC), summing to 43 s.", "BoltzTraP2, band interpolation and Boltzmann transport (8 atoms, 2 bands, 463 irreducible k-points): 17 s on 4 vCPUs (Intel Xeon).", "Together these used 15 vCPU-minutes."]}}